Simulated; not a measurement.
{"formula": "Ba2BiV3O11", "space_group": "P2_1/c", "property": "refractive index and optical absorption", "method": {"name": "r²SCAN by independent particles, moved to HSE06's gap, without excitons, local fields, phonons or spin–orbit coupling", "program": "dft", "known_error": "In our tests on 54 crystals with direct gaps over 1.2 eV, it missed the refractive index measured below the gap by 3% on average, while Abbe numbers were about a quarter too high, and absorption near the edge was often only half the measured."}, "notes": ["If p, d or f levels of Bi form a band edge, spin–orbit coupling mixes them, which can brighten a weak or forbidden transition, though not one that parity forbids, and can shrink the spread between polarisations.", "The onsets share the error of HSE06's gap. In our tests on 35 oxides of early transition metals to which it gave over 4 eV, HSE06's gap was always wider than the measured one, mostly an edge of absorption, by 1.0 eV on average.", "Coordinates of k are in the reciprocal axes of the conventional cell.", "The remaining notes are on the crystal's structure and ground state.", "With spin–orbit coupling a gap in r²SCAN is usually too narrow, so it needn't be nearer the real one than the gap without."], "caution": "Some of these results are doubtful; see the notes after them.", "values": {"refractive_index_at_long_wavelengths": 2.04, "electronic_permittivity": 4.18, "refractive_index_at_589_nm": 2.1, "refractive_index_at_589_nm_by_polarisation": {"along b": 2.07, "along c": 2.1, "perpendicular to the bc plane": 2.15}, "birefringence_at_long_wavelengths": 0.072, "birefringence_at_589_nm": 0.084, "abbe_number": 24, "onset_of_direct_absorption_at_1_per_μm_eV": 4.53, "onset_above_band_gap_eV": 0.03, "onset_of_direct_absorption_at_10_per_μm_eV": 4.61, "direct_absorption_at_589_nm_per_μm": 0, "efficiency_of_an_ideal_solar_cell_0.5_μm_thick_by_direct_absorption_percent": 0.0}, "structure": {"cell": {"a": 12.347, "b": 7.745, "c": 11.315, "beta": 103.21}, "sites": [["Ba", "4e", 0.0544, 0.2491, 0.39], ["Ba", "4e", 0.2692, 0.729, 0.9432], ["Bi", "4e", 0.4975, 0.5014, 0.7311], ["V", "4e", 0.1818, 0.0197, 0.1749], ["V", "4e", 0.1863, 0.0195, 0.6699], ["V", "4e", 0.4018, 0.2454, 0.4759], ["O", "4e", 0.1058, 0.556, 0.7683], ["O", "4e", 0.1117, 0.5607, 0.0396], ["O", "4e", 0.1242, 0.555, 0.5366], ["O", "4e", 0.1312, 0.5577, 0.2802], ["O", "4e", 0.1671, 0.2498, 0.6679], ["O", "4e", 0.2824, 0.1375, 0.4465], ["O", "4e", 0.3134, 0.5596, 0.723], ["O", "4e", 0.3193, 0.5535, 0.187], ["O", "4e", 0.378, 0.0422, 0.9743], ["O", "4e", 0.481, 0.2037, 0.3667], ["O", "4e", 0.4861, 0.1957, 0.6205]], "relaxed_in": "r²SCAN", "starting_structure": "a calculated one from the Materials Project"}, "ground_state": {"method": "r²SCAN", "program": "dft", "energy_above_hull_meV_per_atom": 0, "magnetic_order": "none"}, "notes_on_the_results": {"notes": ["Every transition is moved up by 1.00 eV, which makes the least direct gap 4.53 eV, as in HSE06. The band gap in HSE06 is 4.50 eV, and without phonons nothing is absorbed between the two.", "The transition across r²SCAN's least direct gap, at a point near k = (0, 0.33, 0), is weak: its Kane energy 2|p|²/m is 0.19 eV, as a mean over polarisations. Several states lie at each end, and the Kane energy is summed over those at one end. The first transition at that point whose mean Kane energy is 1 eV or more lies 0.55 eV higher. But absorption is strong just above that gap, so the transition across the least direct gap doesn't describe the edge.", "Some polarisation reaches 1 per μm at 4.53 eV, and at 4.65 eV all of them do, a spread of 0.12 eV. The first polarisation lies perpendicular to the bc plane and the last along b, 90° apart.", "Up to 12 eV, the mean ε₂, smoothed by 0.1 eV, has peaks of 4.7 at 6.0 eV and 5.9 at 8.3 eV.", "Spin–orbit coupling, which is left out, narrows the least direct gap by 0.21 eV, and may move the onsets by as much.", "The remaining notes are on the crystal's structure and ground state.", "Another structure of this formula, a measured one (COD 2002620) in space group P2_1/c too but with its atoms arranged differently, lies 14 meV per atom above the crystal.", "The ground state's band edges weren't searched for again with spin–orbit coupling, so its gap with that may be too wide.", "Without spin–orbit coupling, a wide gap in r²SCAN of an oxide of Bi is typically within about 10% of the measured edge of absorption."]}, "run_times": {"this_property": ["HSE06 single point with band energies (68 atoms, 9 k-points, bands at 8 k-points): 70 s on 32 vCPUs (AMD EPYC).", "r²SCAN single point with independent-particle optics (68 atoms, 18 k-points, 597 bands, k·p interpolation between the k-points): 2.3 min on 16 vCPUs (AMD EPYC).", "r²SCAN single point with independent-particle optics (68 atoms, 18 k-points, 1 k-point for the optics, 221 empty bands): 79 s on 16 vCPUs (AMD EPYC).", "Together these used 95 vCPU-minutes."]}}